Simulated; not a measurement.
{"formula": "Tl5MnBr8", "space_group": "C2", "property": "band gap", "method": {"name": "HSE06, without phonons or spin–orbit coupling, but for the values that name the coupling", "program": "dft", "known_error": "In our tests on 44 magnetic insulators of 3d metals, HSE06 missed the measured gap, mostly an edge of absorption, by 0.7 eV on average, and was usually too wide."}, "notes": ["Whether the gap is direct is judged in the zone of the magnetic cell, which is twice as large as the crystal's primitive cell and folds its bands.", "That is with the moments along c, and is only an estimate, since a magnet's band edges may be other states in the two methods.", "The remaining notes are on the crystal's structure and ground state.", "r²SCAN+U+rVV10 can choose the wrong magnetic order, or give one to a crystal that really has none."], "caution": "The crystal's structure or ground state is in some doubt; see the notes after the results.", "structure": {"cell": {"a": 12.767, "b": 10.305, "c": 13.576, "beta": 91.14}, "sites": [["Tl", "2a", 0, 0, 0], ["Tl", "2b", 0, 0.4687, 0.5], ["Tl", "4c", 0.0693, 0.8001, 0.3132], ["Tl", "4c", 0.0795, 0.3276, 0.8199], ["Tl", "4c", 0.1692, 0.5372, 0.0403], ["Tl", "4c", 0.1791, 0.0642, 0.5574], ["Mn", "4c", 0.2312, 0.2236, 0.2695], ["Br", "4c", 0.0707, 0.1168, 0.3484], ["Br", "4c", 0.1079, 0.6398, 0.8229], ["Br", "4c", 0.1166, 0.002, 0.8371], ["Br", "4c", 0.1345, 0.2053, 0.0748], ["Br", "4c", 0.1408, 0.4538, 0.2847], ["Br", "4c", 0.1487, 0.7341, 0.5684], ["Br", "4c", 0.1527, 0.8429, 0.0911], ["Br", "4c", 0.1901, 0.3606, 0.6286]], "relaxed_in": "r²SCAN+U+rVV10 (U = 1.7 eV on Mn)", "starting_structure": "a calculated one from the Alexandria database"}, "values": {"band_gap_eV": 1.63, "gap_type": "direct", "least_direct_gap_eV": 1.63, "band_gap_with_spin_orbit_eV": 1.62, "sizes_of_the_largest_moments_within_atomic_spheres_μB": {"Mn": 4.5}}, "ground_state": {"method": "r²SCAN+U+rVV10", "program": "dft", "energy_above_hull_meV_per_atom": 49, "band_gap_eV": 1.12, "band_gap_with_spin_orbit_eV": 1.11, "magnetic_order": "antiferromagnetic", "kind_of_order_is_decided_in_this_method": false}, "notes_on_the_results": {"notes": ["The gap with spin–orbit coupling is HSE06's, less the 0.01 eV that the coupling takes from the gap in r²SCAN+U+rVV10 on this structure.", "The remaining notes are on the crystal's structure and ground state.", "The crystal's relaxation began in space group I-4 with 14 atoms in the primitive cell, and didn't keep that symmetry.", "The magnetic order is undecided, since the lowest states are too close to rank with confidence."]}, "run_times": {"this_property": ["HSE06 single point (56 atoms, 4 k-points, spin-polarised): 73 s on 32 vCPUs (Intel Xeon)."]}}